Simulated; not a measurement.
{"formula": "K2Hf2O5", "space_group": "Pnna", "property": "lattice thermal conductivity", "of": {"temperature_K": 300}, "method": {"name": "the phonons' Boltzmann equation with three-phonon, four-phonon and isotope scattering, and wave-like tunnelling between branches, on forces from r²SCAN", "program": "The DFT code, phono3py 4.13 and FourPhonon 1.3, with our own scripts for the force constants", "known_error": "In our test of r²SCAN near 300 K on 7 crystals with such strongly damped phonons, it was typically a factor of 1.4 from the measured value, and mostly too low."}, "notes": ["The crystal is taken as perfectly ordered, and any mixing of its elements on one kind of site, as in a solid solution, would usually lower the conductivity, and greatly if their masses differ widely.", "The conductivity is a mean over directions, for the perfect lattice as it is at 0 K, whether or not that survives to this temperature.", "The force constants were fitted to the forces in 40 randomly displaced supercells, with Born charges found by perturbation theory with r²SCAN.", "The strongest bonds set the cubic forces' share, which says little of a loosely held atom.", "The carriers' medians are weighted by the heat that each mode carries, and that of the free path needn't be the product of the other two. These medians follow whichever modes still carry the heat, so more scattering can raise them.", "Branches are counted from the lowest at each wavevector.", "The phonons' mesh has 175 wavevectors, and a listed mode's share of the heat is that of all its equivalent wavevectors together. The modes nearest Γ also stand for the longer waves that the mesh misses, so their shares, and those of the lowest frequencies, depend on the mesh.", "Tunnelling between branches is in the conductivity, and is left out of the shares of the heat and of the medians.", "Wavevectors q are in the reciprocal axes of the conventional cell.", "The values leave out spin–orbit coupling.", "The remaining notes are on the crystal's structure and ground state.", "The gap in r²SCAN is typically 20 to 30% too narrow, by our tests."], "caution": "Some of these results are doubtful; see the notes after them.", "structure": {"cell": {"a": 5.812, "b": 10.7, "c": 8.692}, "sites": [["K", "8e", 0.0678, 0.1668, 0.0751], ["Hf", "8e", 0.0324, 0.0763, 0.6598], ["O", "4c", 0.25, 0, 0.2456], ["O", "4c", 0.25, 0, 0.8245], ["O", "4d", 0.4932, 0.25, 0.25], ["O", "8e", 0.1276, 0.6066, 0.9493]], "relaxed_in": "r²SCAN", "starting_structure": "a calculated one from the Materials Project"}, "values": {"conductivity_W_per_m_K": 1.8, "conductivity_by_axis_W_per_m_K": {"a": 1.9, "b": 1.9, "c": 1.6}, "isotopically_pure_conductivity_W_per_m_K": 1.8, "conductivity_in_100_nm_grains_W_per_m_K": 1.5, "conductivity_by_axis_within_one_100_nm_grain_W_per_m_K": {"a": 1.6, "b": 1.6, "c": 1.3}, "frequency_below_which_heat_is_carried_in_100_nm_grains_cm-1": {"50%": 62, "90%": 420}, "percent_of_heat_by_the_lowest_three_branches_in_100_nm_grains": 45, "lattice_thermal_diffusivity_mm2_per_s": 0.8, "isochoric_heat_capacity_MJ_per_m3_K": 2.27, "heat_carriers": {"median_free_path_nm": 19, "median_speed_km_per_s": 2.4, "median_lifetime_ps": 6.1, "percent_of_heat_capacity_that_carries_half_the_heat": 0.4}, "frequency_below_which_heat_is_carried_cm-1": {"50%": 44, "90%": 337}, "percent_of_heat_by_frequency_cm-1": {"0 to 50": 57, "50 to 100": 17, "100 to 150": 5, "150 to 200": 5, "200 to 250": 2, "250 to 300": 2, "300 to 350": 2, "350 to 400": 2, "400 to 450": 2, "450 to 500": 1, "over 500": 5}, "percent_of_heat_by_branch": {"1": 23, "2": 21, "3": 14, "4": 3, "5": 1, "6": 1, "7 to 108": 38}, "modes_that_carry_the_most_heat": [{"branch": 1, "at": "q = (0, 1/5, 1/5)", "equivalent_wavevectors": 4, "frequency_cm-1": 24, "speed_km_per_s": 2.3, "lifetime_ps": 38, "percent_of_heat": 4.2}, {"branch": 3, "at": "q = (0, 1/5, 0)", "equivalent_wavevectors": 2, "frequency_cm-1": 33, "speed_km_per_s": 5.0, "lifetime_ps": 17, "percent_of_heat": 4.2}, {"branch": 3, "at": "q = (1/7, 0, 0)", "equivalent_wavevectors": 2, "frequency_cm-1": 44, "speed_km_per_s": 5.0, "lifetime_ps": 12, "percent_of_heat": 4.1}, {"branch": 1, "at": "q = (0, 0, 1/5)", "equivalent_wavevectors": 2, "frequency_cm-1": 19, "speed_km_per_s": 2.4, "lifetime_ps": 52, "percent_of_heat": 3.9}, {"branch": 2, "at": "q = (0, 1/5, 0)", "equivalent_wavevectors": 2, "frequency_cm-1": 19, "speed_km_per_s": 3.0, "lifetime_ps": 43, "percent_of_heat": 3.8}, {"branch": 2, "at": "q = (0, 0, 1/5)", "equivalent_wavevectors": 2, "frequency_cm-1": 24, "speed_km_per_s": 2.8, "lifetime_ps": 35, "percent_of_heat": 3.7}, {"branch": 1, "at": "q = (1/7, 0, 0)", "equivalent_wavevectors": 2, "frequency_cm-1": 21, "speed_km_per_s": 2.5, "lifetime_ps": 36, "percent_of_heat": 3.2}, {"branch": 3, "at": "q = (0, 0, 1/5)", "equivalent_wavevectors": 2, "frequency_cm-1": 32, "speed_km_per_s": 4.0, "lifetime_ps": 16, "percent_of_heat": 3.2}], "heat_capacity_weighted_anharmonic_linewidth_percent_of_frequency": 4.7, "cubic_forces_at_classical_thermal_displacements_percent_of_harmonic": 16, "four_phonon_percent_of_heat_carrying_phonons_scattering": 8, "tunnelling_percent_of_conductivity": 28}, "ground_state": {"method": "r²SCAN", "program": "dft", "energy_above_hull_meV_per_atom": 5, "magnetic_order": "none"}, "notes_on_the_results": {"notes": ["The conductivity would be 7% higher without four-phonon scattering, and unchanged in the relaxation-time approximation.", "Our own correction for the longest sound waves, which phono3py's mesh samples poorly, gives 14% of the conductivity.", "The grains' walls are taken to scatter every phonon. The conductivity in grains includes 0.52 W/(m K) of tunnelling, which was calculated again with the walls' scattering added to the modes' widths. The values by axis within one grain include tunnelling.", "Tunnelling isn't calculated again for the mean values without four-phonon scattering and with one isotope of each element, but is held at 0.52 W/(m K).", "By the fitted force constants, the lowest optical mode at Γ is 40 cm⁻¹, moving the atoms mostly along a, with 49% of its kinetic energy on Hf, 40% on K and 11% on O; and the lowest mode of the waves that double the cell, at q = (0, 1/2, 0), is 34 cm⁻¹, moving the atoms mostly along a, with 61% of its kinetic energy on Hf, 27% on K and 12% on O. Under 40 cm⁻¹ the fit can be off by tens of cm⁻¹, and can hide a weak instability. A mode can be low because its atoms are heavy, so these shares needn't show which atom is held most loosely.", "At 300 K its phonons are strongly damped. Heat then also shifts their frequencies, which is left out, and can change the value by a third or more.", "A separate calculation of its harmonic spectrum, by frozen waves, found no imaginary mode at its own wavevectors."]}, "run_times": {"this_property": ["Drawing of randomly displaced supercells: 4 s on 4 vCPUs (AMD EPYC).", "r²SCAN single point, 44 runs: from 10 s (108 atoms, 2 k-points) to 1.9 min (180 atoms, 4 k-points) on 16 vCPUs, summing to 33 min.", "r²SCAN DFPT permittivity and Born charges with their ground state (36 atoms, 24 k-points, further k-points of its own for the field's response): 37 s on 16 vCPUs (Intel Xeon).", "phono3py and FourPhonon, phonon Boltzmann transport with three-phonon scattering and randomly sampled four-phonon processes, after a fit of force constants to given forces (36 atoms, 175 three-phonon q-points): 7.5 min on 16 vCPUs (AMD EPYC).", "Together these used 11 vCPU-hours."]}}